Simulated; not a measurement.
{"formula": "Cs2Ac2ZrSe6", "space_group": "C2/m", "property": "point defect", "of": {"defect": "Ac on Zr's site"}, "method": {"name": "DD-RSH-CAM supercell at one k-point, with the atoms held where r²SCAN+rVV10 left them after a search in PBEsol, and corrected for its size", "program": "VASP 6.6.1, with our DFT code for the band gap and the permittivities, and pydefect 0.10.1 for the correction", "known_error": "This sort of defect wasn't checked systematically, but donors' levels deeper than 0.1 eV were 0.4 eV from measured ones on average, and anion vacancies' 0.2 eV."}, "notes": ["Charges from +1 to −1 were calculated, in a supercell of 55 atoms whose images lie 12.9 Å apart. There, at one mean-value k-point, away from Γ, VASP relaxed nine defect structures with PBEsol, and then, with r²SCAN+rVV10, the best at each charge that the defect held. A relaxation stops, often at its first step in the second functional, once it is predicted to gain under 4 meV more in the first or 8 meV in the second, and that gain is counted. One that runs out of steps may have up to 50 meV left. The size correction (after Kumagai and Oba) uses a static permittivity of 6.8 to 16.9 by axis.", "This Ac has no valence electron left to give once the defect's charge is −1, so at +1 the further holes are on the host's atoms. Only the nearest neighbours are listed, so longer bonds may be left out.", "The remaining notes are on the crystal's structure and ground state.", "The gap in r²SCAN+rVV10 is typically 20 to 30% too narrow, by our tests.", "With spin–orbit coupling a gap in r²SCAN+rVV10 is usually too narrow, so it needn't be nearer the real one than the gap without."], "caution": "Some of these results are doubtful; see the notes after them.", "structure": {"cell": {"a": 7.598, "b": 12.943, "c": 8.81, "beta": 107.26}, "sites": [["Cs", "4g", 0, 0.174, 0], ["Ac", "4h", 0, 0.334, 0.5], ["Zr", "2c", 0, 0, 0.5], ["Se", "4i", 0.2288, 0, 0.3124], ["Se", "8j", 0.2149, 0.149, 0.6884]], "relaxed_in": "r²SCAN+rVV10", "starting_structure": "a calculated one from the Alexandria database"}, "values": {"host_band_gap_eV": 3.37, "stable_charges": [1, -1], "transition_levels": [{"charges": "+1/-1", "above_valence_band_eV": 0.49, "below_conduction_band_eV": 2.88}]}, "ground_state": {"method": "r²SCAN+rVV10", "program": "our DFT code", "energy_above_hull_meV_per_atom": 68, "magnetic_order": "none"}, "notes_on_the_results": {"notes": ["VASP then ran DD-RSH-CAM on three of the defect's structures and on the perfect cell, with the atoms held. Those are the states that were stable in r²SCAN or might become so, and the hybrid hasn't tested any other charge. The valence-band top is the perfect cell's highest level, moved by r²SCAN's step from its k-point to the true top, and the gap of 3.4 eV is DD-RSH-CAM's by our DFT code. These values leave out spin–orbit coupling, which narrows the ground state's gap by 0.14 eV. DD-RSH-CAM's share of exact exchange falls from 100% at short range to 20% at long range, which is the inverse of the crystal's electronic permittivity, and is half way between at 0.4 Å. Where a band edge is made of d levels whose shell isn't full, DD-RSH-CAM's gap can be far too wide: by 1 to 3 eV in the monoxides from MnO to NiO (Liu et al., 2020, J. Phys.: Condens. Matter 32, 015502). In our tests it is 0.7 eV too wide in TiO₂, whose shell is empty, and in LiCoO₂, whose cobalt has no moment, it is 6.5 eV where HSE06 gives 4.2.", "As the Fermi level rises through the gap, the defect's charge goes from +1 to −1. (+1/−1) lies 0.49 eV above the valence-band top and 2.88 eV below the conduction-band bottom. It takes more than one electron at once (negative U), and there the charge 0 lies 0.14 eV higher.", "Counting from the valence-band top, the study from r²SCAN+rVV10's energies, in HSE06's gap of 2.7 eV, has (0/−1) not settled.", "At a charge of −1, it has 6 Se at 3.08 Å, where Zr had 6 Se at 2.74 Å. At a charge of +1, it has 6 Se at 2.93 to 3.08 Å, where Zr had 6 Se at 2.74 Å, and lies 0.5 Å off the site, and 2 Se atoms have moved 0.8 Å off their sites, and two Se have formed a bond of 2.46 Å."]}, "run_times": {"this_property": ["Our DFT code, r²SCAN DFPT permittivity and Born charges with their ground state (11 atoms, 45 k-points, 144-point k-mesh for the field's response in a reduced basis): 6.9 min on 16 vCPUs (Intel Xeon).", "Our DFT code, RPA@r²SCAN dielectric matrix at one q-point with its ground state (11 atoms, 1 k-point, 1,726 empty bands, 150 eV screening cutoff): 46 s on 16 vCPUs (Intel Xeon).", "Our DFT code, DD-RSH-CAM single point (11 atoms, 3×3×3 k-mesh): 2.6 min on 16 vCPUs (AMD EPYC).", "Our DFT code, DD-RSH-CAM's screened stand-in single point with band energies (11 atoms, 3×3×3 k-mesh, bands at 2 k-points): 2.5 min on 32 vCPUs (Intel Xeon).", "Our DFT code, r²SCAN single point, 2 runs (11 atoms): 26 s (3×3×3 k-mesh) and 26 s (100 k-points) on 4 vCPUs.", "Our DFT code, r²SCAN single point with band energies (11 atoms, 3×3×3 k-mesh, bands at 77 k-points): 9 s on 16 vCPUs (AMD EPYC).", "Our DFT code, r²SCAN single point with band energies, 2 runs (11 atoms): 16 s (3×3×3 k-mesh, bands at 10 k-points) and 47 s (48 k-points, bands at 4 k-points) on 4 vCPUs.", "Our DFT code, HSE06 single point with band energies (11 atoms, 3×3×3 k-mesh, bands at 3 k-points): 99 s on 32 vCPUs (AMD EPYC).", "Our DFT code, r²SCAN DFPT Γ-point phonons, permittivity and Born charges with their ground state (11 atoms, 45 k-points, 144-point k-mesh for the field's response in a reduced basis): 19 min on 16 vCPUs (Intel Xeon).", "pydefect, finite-size charge corrections, 16 runs: 2 to 3 s each on 4 vCPUs, summing to 36 s.", "Its runs, timed or not, include those on the perfect crystal, and the semilocal search for the defect's structures."]}}